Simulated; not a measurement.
{"formula": "SrEuCu2Se2F2", "space_group": "P4mm", "property": "relaxed structure and formation energy", "method": {"name": "r²SCAN", "program": "dft", "known_error": "On compounds other than oxides and halides in our tests, it missed measured formation enthalpies by 0.06 eV per atom and volumes by 1.6% on average. Its competing phases and elements may have used any of our builds. Put on one zero, their energies agreed within 0.13 meV per atom in nine of ten, but about one magnetic run in fifty ended in another state."}, "notes": ["A learned potential took the relaxation's first steps, and DFT finished it. No distortion of lower symmetry was looked for, except any that an order of spins or orbitals brings, so the crystal may be unstable against one.", "The hull is built from a list of measured and predicted phases of these elements, in the same method. Most of those were relaxed by a learned potential and then loosely by DFT, which in a few left the potential's cell as it was.", "In our tests the cohesive energies of 22 transition metals missed by 0.4 eV per atom on average, and a compound carries its elements' errors in proportion.", "A label such as Se1 counts that element's sites, in the structure's order.", "Our list of phases has no other structure of this formula, so none was compared.", "r²SCAN can make the volume of a compound of divalent Eu 5% too small.", "r²SCAN can choose the wrong magnetic order, or give one to a crystal that really has none."], "caution": "Some of these results are doubtful; see the notes after them.", "values": {"formation_energy_eV_per_atom": -2.229, "energy_above_hull_meV_per_atom": 21, "cohesive_energy_eV_per_atom": 4.55, "band_gap_eV": 0.38, "gap_is_direct": false, "least_direct_gap_eV": 0.44, "density_g_per_cm3": 6.52, "volume_Å3_per_atom": 17.92, "magnetic_order": "ferromagnetic", "kind_of_order_is_decided_in_this_method": false, "net_moment_μB_per_formula_unit": 7.0, "dimensions_of_bonding": 3, "is_polar": true, "nearest_neighbours_Å": {"Sr–F": 2.47, "Eu–F": 2.49, "Cu–Se": 2.51}, "neighbours": {"Sr": "4 F at 2.47 Å and 4 Se at 3.23 Å [SrF₄Se₄ square antiprism]", "Eu": "4 F at 2.49 Å and 4 Se at 3.19 Å [EuF₄Se₄ square antiprism]", "Cu": "4 Se at 2.51 Å and 4 Cu at 2.85 Å [CuSe₄ tetrahedron]", "Se1": "4 Cu at 2.51 Å and 4 Eu at 3.19 Å", "Se2": "4 Cu at 2.51 Å and 4 Sr at 3.23 Å", "F": "2 Sr at 2.47 Å and 2 Eu at 2.49 Å"}, "shortest_distances_of_other_pairs_Å": {"Eu–Cu": 3.54, "Sr–Cu": 3.63}, "lowest_mixture_of_other_formulas": [{"formula": "SrCuSeF", "space_group": "P4/nmm", "share_of_atoms": 0.5, "formation_energy_eV_per_atom": -2.258, "structure_is_from": "the Materials Project"}, {"formula": "Eu2CuSe3", "space_group": "Pnma", "share_of_atoms": 0.219, "formation_energy_eV_per_atom": -1.676, "structure_is_by_analogy": true}, {"formula": "Eu5F12", "space_group": "I4/m", "share_of_atoms": 0.177, "formation_energy_eV_per_atom": -4.224, "structure_is_from": "our own calculations"}, {"formula": "Cu", "share_of_atoms": 0.065}, {"formula": "Cu3Se2", "space_group": "P-42_1m", "share_of_atoms": 0.039, "formation_energy_eV_per_atom": -0.191, "structure_is_from": "the Materials Project"}], "energy_above_that_mixture_meV_per_atom": 21}, "structure": {"cell": {"a": 4.034, "c": 8.814}, "sites": [["Sr", "1a", 0, 0, 0], ["Eu", "1b", 0.5, 0.5, 0.327], ["Cu", "2c", 0.5, 0, 0.6571], ["Se", "1a", 0, 0, 0.4879], ["Se", "1b", 0.5, 0.5, 0.8276], ["F", "2c", 0.5, 0, 0.1618]], "relaxed_in": "r²SCAN", "before_relaxation": {"source": "a calculated one from the Open Quantum Materials Database", "space_group": "P4mm", "cell": {"a": 4.001, "c": 8.648}, "sites": [["Sr", "1a", 0, 0, 0], ["Eu", "1b", 0.5, 0.5, 0.3215], ["Cu", "2c", 0.5, 0, 0.6557], ["Se", "1a", 0, 0, 0.4848], ["Se", "1b", 0.5, 0.5, 0.8354], ["F", "2c", 0.5, 0, 0.1719]]}}, "notes_on_the_results": {"notes": ["Through its 4 Se and 4 F, Sr shares faces with 4 Sr, edges with 4 Eu and 4 Cu, and corners with 4 Sr and 8 Cu. Through its 4 Se and 4 F, Eu shares faces with 4 Eu, edges with 4 Sr and 4 Cu, and corners with 4 Eu and 8 Cu. Through its 4 Se, Cu shares edges with 2 Sr, 2 Eu and 4 Cu, and corners with 4 Sr, 4 Eu and 4 Cu (Cu–Se–Cu 107°).", "The formation energy is relative to fcc Sr (ferromagnetic in r²SCAN, unlike the real metal; the moments lower that metal by about 8 meV per Sr atom), distorted bcc Eu (antiferromagnetic in r²SCAN), fcc Cu, trigonal Se and F₂ molecules.", "The magnetic order is undecided, since the lowest states are too close to rank with confidence.", "The gap depends on the order: in r²SCAN and on the same k-points, another state, with opposed spins and no net moment, has a gap that is 0.08 eV wider.", "The band gap is indirect, from A to Γ. Both edges of the gap belong to the majority spin. The least direct gap within one spin lies at Γ. r²SCAN puts europium's filled 4f states too high, so the real gap may be much wider than r²SCAN's."]}, "run_times": {"relaxation_and_ground_state": ["The learned potential PET-OMat, first guess at the structure, which DFT may not use (8 atoms): 7 s on 4 vCPUs (Intel Xeon).", "r²SCAN single point, 12 runs (spin-polarised): from 12 s (8 atoms, 72 k-points, light settings) to 49 s (8 atoms, 512 k-points) on 4 vCPUs (Intel Xeon), summing to 5.3 min.", "r²SCAN single point (16 atoms, 196 k-points, spin-polarised): 32 s on 16 vCPUs (Intel Xeon).", "r²SCAN relaxation (8 atoms, 128 k-points, spin-polarised, 6 steps): 40 s on 4 vCPUs (Intel Xeon).", "r²SCAN single point with band energies (8 atoms, 392 k-points, bands at 105 k-points, spin-polarised): 10 s on 16 vCPUs (AMD EPYC).", "r²SCAN single point with band energies (8 atoms, 392 k-points, bands at 16 k-points, spin-polarised): 43 s on 4 vCPUs (Intel Xeon).", "Together these used 39 vCPU-minutes."]}}